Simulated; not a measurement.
{"formula": "Pa2O2Se2S", "space_group": "R-3m", "property": "relaxed structure and formation energy", "method": {"name": "r²SCAN+rVV10", "program": "dft", "known_error": "On compounds of Pa to Cm in our tests, with or without rVV10, it missed over 50 measured formation enthalpies by 0.07 to 0.08 eV per atom and 147 volumes by 2.2% on average. Its competing phases and elements may have used any of our builds. Put on one zero, their energies agreed within 0.13 meV per atom in nine of ten, but about one magnetic run in fifty ended in another state."}, "notes": ["A learned potential took the relaxation's first steps, and DFT finished it. No distortion of lower symmetry was looked for, except any that an order of spins or orbitals brings, so the crystal may be unstable against one.", "The values with spin–orbit coupling rest on a further run, with no atom moved. All the others leave it out. With Pa to Cm we haven't tested the coupling's effect on the formation energy against measurement, and it can differ much between functionals and between programs.", "The hull is built from a list of measured and predicted phases of these elements, in the same method. Most of those were relaxed by a learned potential and then loosely by DFT, which in a few left the potential's cell as it was.", "In our tests the cohesive energies of Th to Cm missed by up to 1 eV per atom.", "Our list of phases has no other structure of this formula, so none was compared.", "Few compounds of Pa have been made, so a missing competing phase is likelier than usual.", "Protactinium has no stable isotope, so this crystal is radioactive.", "With spin–orbit coupling a gap in r²SCAN+rVV10 is usually too narrow, so it needn't be nearer the real one than the gap without."], "caution": "Some of these results are doubtful; see the notes after them.", "structure": {"cell": {"a": 3.84, "c": 32.512}, "sites": [["Pa", "6c", 0, 0, 0.398], ["O", "6c", 0, 0, 0.2738], ["Se", "6c", 0, 0, 0.1212], ["S", "3a", 0, 0, 0]], "relaxed_in": "r²SCAN+rVV10", "before_relaxation": {"source": "a calculated one from the Alexandria database", "space_group": "R-3m", "cell": {"a": 3.861, "c": 33.941}, "sites": [["Pa", "6c", 0, 0, 0.3957], ["O", "6c", 0, 0, 0.2759], ["Se", "6c", 0, 0, 0.1169], ["S", "3a", 0, 0, 0]]}}, "values": {"formation_energy_eV_per_atom": -2.537, "energy_above_hull_meV_per_atom": 9, "cohesive_energy_eV_per_atom": 6.52, "band_gap_eV": 0.72, "gap_is_direct": true, "least_direct_gap_eV": 0.72, "density_g_per_cm3": 8.21, "volume_Å3_per_atom": 19.77, "magnetic_order": "none", "formation_energy_with_spin_orbit_eV_per_atom": -2.56, "band_gap_with_spin_orbit_eV": 0.53, "least_direct_gap_with_spin_orbit_eV": 0.53, "dimensions_of_bonding": 2, "is_polar": false, "nearest_neighbours_Å": {"Pa–O": 2.22, "Pa–Se": 2.88, "O–S": 2.94}, "neighbours": {"Pa": "3 O at 2.22 Å, 3 Se at 2.88 Å and 3 S at 3.06 Å", "O": "3 Pa at 2.22 Å", "Se": "3 Pa at 2.88 Å", "S": "6 O at 2.94 Å and 6 Pa at 3.06 Å"}, "shortest_distances_of_other_pairs_Å": {"Pa–Pa": 3.84}, "lowest_mixture_of_other_formulas": [{"formula": "Pa3O6S", "space_group": "P6_3/m", "share_of_atoms": 0.357, "formation_energy_eV_per_atom": -3.668, "structure_is_from": "our own calculations"}, {"formula": "PaSe3", "space_group": "P2_1/m", "share_of_atoms": 0.286, "formation_energy_eV_per_atom": -1.356, "structure_is_by_analogy": true}, {"formula": "PaOS", "space_group": "P4/nmm", "share_of_atoms": 0.214, "formation_energy_eV_per_atom": -3.005, "structure_is_by_analogy": true}, {"formula": "PaSe2S", "space_group": "P2_1/m", "share_of_atoms": 0.143, "formation_energy_eV_per_atom": -1.439, "structure_is_by_analogy": true}], "energy_above_that_mixture_meV_per_atom": 9}, "notes_on_the_results": {"notes": ["Through its 3 O, 3 Se and 3 S, Pa shares faces with 6 Pa, edges with 3 Pa, and corners with 3 Pa.", "The strongest bonds, judged by their lengths, form layers, and the shortest contact between those is Se–Se at 3.70 Å.", "The formation energy is relative to tetragonal Pa, O₂ molecules, trigonal Se and orthorhombic S₈.", "No moments survive from a start with parallel spins.", "The band gap is direct, at Γ.", "Spin–orbit coupling changes the gap by at most a third, and on average narrows the direct gaps by under a third of the least one, so the bands are taken not to be inverted by it.", "At its size, the gap in r²SCAN+rVV10 is typically 20 to 40% too narrow, by our tests, and can be under half the real one."]}, "run_times": {"relaxation_and_ground_state": ["The learned potential PET-MAD, first guess at the structure, which DFT may not use (7 atoms): 16 s on 4 vCPUs (AMD EPYC).", "r²SCAN+rVV10 single point, 3 runs (7 atoms): from 13 s (100 k-points) to 24 s (392 k-points) on 4 vCPUs (Intel Xeon), summing to 56 s.", "r²SCAN+rVV10 relaxation (7 atoms, 128 k-points, 7 steps): 33 s on 4 vCPUs (Intel Xeon).", "r²SCAN+rVV10 relaxation (7 atoms, 338 k-points, 2 steps): 6 s on 16 vCPUs (AMD EPYC).", "r²SCAN+rVV10 single point with band energies, 2 runs (7 atoms, 169 k-points): 15 s (bands at 3 k-points) and 32 s (bands at 88 k-points) on 4 vCPUs (Intel Xeon).", "r²SCAN+rVV10+SOC single point with band energies, 2 runs (7 atoms, 100 k-points): 6 s (bands at 8 k-points) and 7 s (with a search for the band edges over many further k-points) on 16 vCPUs (AMD EPYC).", "Together these used 15 vCPU-minutes."]}}